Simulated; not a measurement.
{"formula": "Sr2Ni16Ga", "space_group": "R3m", "property": "plasma frequency and Fermi velocity", "method": {"name": "r²SCAN", "program": "The DFT code and BoltzTraP2 26.3.1", "known_error": "In our tests on 28 metals, its plasma frequencies missed the measured ones by 13% in the median and were mostly too high, most of all in the magnets Fe and FeSn, at 1.7 and 2.6 times the measured."}, "notes": ["BoltzTraP2 interpolated the bands from 2128 irreducible k-points. The sums over the Fermi surface are at 300 K, without spin–orbit coupling. The plasma frequency is Drude's, unscreened. All electrons are taken to have one mean free path λ, which isn't calculated. Correlations that make electrons heavier are left out.", "These are the figures of the magnetic order that is given, and can change much with that order.", "The remaining notes are on the crystal's structure and ground state.", "r²SCAN can give a metal moments that are too large, or that the real one lacks, and can choose the wrong order."], "values": {"plasma_frequency_eV": 2.88, "rms_fermi_velocity_1e5_m_per_s": 2.0, "resistivity_times_mean_free_path_1e-16_ohm_m2": 17.3, "lowest_plasma_frequency_eV": 2.6, "highest_plasma_frequency_eV": 3.02, "resistivity_times_mean_free_path_along_best_axis_1e-16_ohm_m2": 15.7, "resistivity_times_mean_free_path_along_worst_axis_1e-16_ohm_m2": 21.9, "spin_polarisation_of_current_percent": 67}, "structure": {"cell": {"a": 8.395, "c": 12.1}, "sites": [["Sr", "3a", 0, 0, 0], ["Sr", "3a", 0, 0, 0.3059], ["Ni", "3a", 0, 0, 0.5535], ["Ni", "9b", 0.162, 0.838, 0.8273], ["Ni", "9b", 0.1665, 0.8335, 0.4834], ["Ni", "9b", 0.1712, 0.8288, 0.1396], ["Ni", "18c", -0.0003, 0.2865, 0.6493], ["Ga", "3a", 0, 0, 0.7461]], "relaxed_in": "r²SCAN", "starting_structure": "a calculated one from the Alexandria database"}, "ground_state": {"method": "r²SCAN", "program": "dft", "energy_above_hull_meV_per_atom": 58, "magnetic_order": "ferromagnetic"}, "notes_on_the_results": {"notes": ["The plasma frequency is 3.02 eV in the ab plane and 2.60 along c, with a root mean square of 2.88.", "The resistivity times λ is 15.7 × 10⁻¹⁶ Ω m² in the ab plane and 21.9 along c, with a harmonic mean of 17.3.", "The mean plasma frequency is 2.63 eV for the majority spin and 1.17 eV for the minority spin, which add in squares. In these sums the two spins have 0.17 and 0.86 states per eV and atom, with root-mean-square velocities of 4.48 and 0.89 × 10⁵ m/s. With one relaxation time, the current's spin polarisation is 67%, in favour of the majority spin."]}, "run_times": {"this_property": ["r²SCAN single point with band energies, 24 runs (19 atoms, 400 k-points, spin-polarised): from 89 s (bands at 145 k-points) to 3.9 min (bands at 236 k-points) on 16 vCPUs, summing to 66 min.", "BoltzTraP2, band interpolation and Boltzmann transport, 5 runs (19 atoms): from 6 s (25 bands, 50 irreducible k-points) to 33 s (27 bands, 2,128 irreducible k-points) on 4 vCPUs (AMD EPYC), summing to 64 s.", "Together these used 18 vCPU-hours."]}}